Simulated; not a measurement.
{"formula": "Na4LiCe3S8", "space_group": "R-3m", "property": "orbital make-up of the electronic states", "method": {"name": "r²SCAN, with Löwdin's projections of the states", "program": "our DFT code", "known_error": "In our tests on 61 crystals, our DFT code and VASP agreed within 0.05 eV on a centre and 1 point on a share nine times in ten, but another choice of orbitals often changes a share by 10 to 60% of itself, and typically moves a centre by 0.1 eV, or by 0.3 for an early metal's d and 0.7 for a metal's p."}, "notes": ["Our DFT code projects the states on free atoms' orbitals, made orthogonal by Löwdin's method, and our own script averages over energy, so counts and shares are approximate.", "A shell's centre is the mean energy of the middle 80% of its filled states, over all its element's atoms, and its marks are the means around their 10% and 90% points. Its count includes its share of the bonds, so a formally empty shell has one too.", "Energies are from the Fermi level, and states are counted down to −12 eV, or −17 for Ce 5d and S 3p. A shell may have gaps between its marks, so its centre is a mean and needn't be a level. Weight in a distant band can pull a mark far out, and the centre too.", "Densities of states are of both spins, and are converged to about 5%, except beside narrow peaks and in dips. Those at the Fermi level are averaged over about 0.1 eV, so beside a steep edge they take in its tail.", "Most metals' empty p shells aren't projected on, so their neighbours' counts and shares take in part of that weight.", "The d shell of Ce is wide enough to take in part of the neighbours' states, so its weight in the filled states and at the Fermi level can be too high.", "These states are calculated without spin–orbit coupling, which would split Ce 4f.", "The remaining notes are on the crystal's structure and ground state.", "r²SCAN leaves the 4f electron of trivalent Ce at the Fermi level, which can make an insulator a metal. A partly filled 4f shell has several states in r²SCAN, and a calculation can end in one that is up to 0.1 eV per atom above the lowest.", "r²SCAN can give a metal moments that are too large, or that the real one lacks, and can choose the wrong order."], "caution": "The crystal's structure or ground state is in some doubt; see the notes after the results.", "structure": {"cell": {"a": 8.091, "c": 19.662}, "sites": [["Na", "3a", 0, 0, 0], ["Na", "9e", 0.5, 0, 0], ["Li", "3b", 0, 0, 0.5], ["Ce", "9d", 0.5, 0, 0.5], ["S", "6c", 0, 0, 0.2456], ["S", "18h", 0.1632, 0.8368, 0.0913]], "relaxed_in": "r²SCAN", "starting_structure": "a calculated one from the Alexandria database"}, "values": {"filled_shells": {"Ce 5d": {"electrons_per_atom": 2.0, "centre_eV": null, "lower_mark_eV": null, "upper_mark_eV": -2.0}, "Ce 4f": {"electrons_per_atom": 1.0, "centre_eV": -1.19, "lower_mark_eV": -2.5, "upper_mark_eV": 0.0}, "S 3p": {"electrons_per_atom": 4.8, "centre_eV": -2.33, "lower_mark_eV": -3.5, "upper_mark_eV": -1.4}}, "states_at_the_fermi_level_per_eV_per_atom": 0.86, "mean_states_per_eV_per_atom_in_ranges_from_the_fermi_level": {"−1.5 to 0 eV": 0.33, "−0.3 to 0 eV": 0.21, "0 to 0.3 eV": 0.42, "0 to 1.5 eV": 1.71}, "shares_at_the_fermi_level_percent": {"Ce 4f": 99}, "states_at_the_fermi_level_per_eV_per_atom_of_its_element": {"Ce 5d": 0.008, "Ce 4f": 4.57, "S 3p": 0.005}}, "ground_state": {"method": "r²SCAN", "program": "our DFT code", "energy_above_hull_meV_per_atom": 20, "magnetic_order": "ferromagnetic", "kind_of_order_is_decided_in_this_method": false}, "notes_on_the_results": {"notes": ["Part of Ce 5d lies far down, among the s bands, which pull its lower mark down to −12.0 eV, and can pull its centre too, which comes out at −3.96 eV, so neither is given as a value.", "Within 1.5 eV of the Fermi level the density of states, per eV and atom and averaged over about 0.1 eV, is highest (4.48) at +0.90 eV. It stays above half of that from +0.73 to +1.18 eV. Unaveraged, it is under 0.002, as in a gap or a very light band, from about −0.97 to −0.07 eV.", "The remaining notes are on the crystal's structure and ground state.", "The magnetic order is undecided, since the lowest states are too close to rank with confidence.", "The ground state's Fermi level lies less than 0.1 eV above a gap of about 0.9 eV, with 1 electron between them for every 16 atoms, and less than 0.1 eV below a gap of about 0.4 eV, with 2 holes between them for every 16 atoms."]}, "run_times": {"this_property": ["Our DFT code, r²SCAN single point with density of states (16 atoms, 6×6×6 k-mesh, 10×10×10 k-mesh for the density of states, spin-polarised): 2.2 min on 16 vCPUs (AMD EPYC)."]}}